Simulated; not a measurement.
{"formula": "La3Ga3Si2", "space_group": "Cmcm", "property": "orbital make-up of the electronic states", "method": {"name": "r²SCAN, with Löwdin's projections of the states", "program": "our DFT code", "known_error": "In our tests on 61 crystals, our DFT code and VASP agreed within 0.05 eV on a centre and 1 point on a share nine times in ten, but another choice of orbitals often changes a share by 10 to 60% of itself, and typically moves a centre by 0.1 eV, or by 0.3 for an early metal's d and 0.7 for a metal's p."}, "notes": ["Our DFT code projects the states on free atoms' orbitals, made orthogonal by Löwdin's method, and our own script averages over energy, so counts and shares are approximate.", "A shell's centre is the mean energy of the middle 80% of its filled states, over all its element's atoms, and its marks are the means around their 10% and 90% points. Its count includes its share of the bonds, so a formally empty shell has one too.", "Energies are from the Fermi level, and states are counted down to −12 eV, or −17 for La 5d, Ga 4s, Ga 4p and Si 3p. A shell may have gaps between its marks, so its centre is a mean and needn't be a level. Weight in a distant band can pull a mark far out, and the centre too.", "Densities of states are of both spins, and are converged to about 5%, except beside narrow peaks and in dips. Those at the Fermi level are averaged over about 0.1 eV, so beside a steep edge they take in its tail.", "The rest of the states lies in shells that aren't named, such as most elements' outer s, or in no orbital, as between the atoms. Most metals' empty p shells aren't projected on, so their neighbours' counts and shares take in part of that weight.", "The d shell of La is wide enough to take in part of the neighbours' states, so its weight in the filled states and at the Fermi level can be too high.", "The f shell of La is empty in the free atom, so its count is mixed in from other states, and its weight in the filled states and at the Fermi level depends much on the projection."], "values": {"filled_shells": {"La 5d": {"electrons_per_atom": 2.2, "centre_eV": -2.0, "lower_mark_eV": -7.0, "upper_mark_eV": -0.3}, "La 4f": {"electrons_per_atom": 0.1, "centre_eV": -1.75, "lower_mark_eV": -5.3, "upper_mark_eV": -0.2}, "Ga 4s": {"electrons_per_atom": 1.1, "centre_eV": -6.81, "lower_mark_eV": -9.4, "upper_mark_eV": -3.1}, "Ga 4p": {"electrons_per_atom": 2.1, "centre_eV": -2.74, "lower_mark_eV": -7.5, "upper_mark_eV": -0.7}, "Si 3p": {"electrons_per_atom": 2.8, "centre_eV": -2.93, "lower_mark_eV": -6.6, "upper_mark_eV": -1.3}}, "states_at_the_fermi_level_per_eV_per_atom": 0.58, "mean_states_per_eV_per_atom_in_ranges_from_the_fermi_level": {"−1.5 to 0 eV": 0.5, "−0.3 to 0 eV": 0.44, "0 to 0.3 eV": 0.58, "0 to 1.5 eV": 0.61}, "shares_at_the_fermi_level_percent": {"La 5d": 59, "Ga 4p": 18, "Si 3p": 8, "La 4f": 6, "Ga 4s": 2, "the rest": 7}, "states_at_the_fermi_level_per_eV_per_atom_of_its_element": {"La 5d": 0.91, "La 4f": 0.099, "Ga 4s": 0.031, "Ga 4p": 0.28, "Si 3p": 0.19}}, "structure": {"cell": {"a": 4.144, "b": 11.617, "c": 16.08}, "sites": [["La", "4c", 0, 0.0466, 0.25], ["La", "8f", 0, 0.3448, 0.089], ["Ga", "4c", 0, 0.7755, 0.25], ["Ga", "8f", 0, 0.0647, 0.0586], ["Si", "8f", 0, 0.3612, 0.6199]], "relaxed_in": "r²SCAN", "starting_structure": "a calculated one from the Alexandria database"}, "ground_state": {"method": "r²SCAN", "program": "our DFT code", "energy_above_hull_meV_per_atom": 62, "magnetic_order": "none"}, "notes_on_the_results": {"notes": ["Within 1.5 eV of the Fermi level the density of states, per eV and atom and averaged over about 0.1 eV, is highest (0.93) at +1.45 eV. Within 1.5 eV of the Fermi level it is lowest (0.33) at +0.50 eV."]}, "run_times": {"this_property": ["Our DFT code, r²SCAN single point with density of states (16 atoms, 243 k-points, 1,156-point k-mesh for the density of states): 87 s on 16 vCPUs (AMD EPYC)."]}}